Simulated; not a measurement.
{"series": "on amorphous InGaZnO₄ with 6.9 OH per nm²: SiH₂L₂ binds at O–H and loses L as HL", "what_changes": "the ligand L", "about": "These values are gathered from the members' own records, and the series may have further members that aren't given here. A pair of members is compared in the methods that have both. The methods disagree on it if two put it in opposite orders, each by more than any stated margin, and it's otherwise too close to tell if one is within that margin. Signs are counted likewise. A percentage is null where the mean size is within the margin. Agreement between methods doesn't show that they're right.", "quantities": [{"quantity": "the largest rise on the whole way from the reactants to the products, any desorption included, in eV"}, {"quantity": "the saddle's energy from the gas, in eV", "methods_and_checks": ["Plane-wave PAW DFT on slabs in VASP 6.6.1, with no zero-point terms. A learned potential proposed the structures, r²SCAN+rVV10 converged them, and any other method is a single point on those. This sort of step missed our check against measurements. Against 4 measured apparent activation energies, of silanes with silica's OH and of water with Al–CH₃, with zero-point terms added, r²SCAN+rVV10 was off by 0.27 eV on average (31% of their mean size), and too low in 2. On the same structures the error was 0.26 eV (30%) in HSE06-D3(BJ), 0.28 eV (33%) in rev-vdW-DF2, 0.48 eV (56%) in RPBE. Of 5 differences over 0.3 eV between those cases, r²SCAN+rVV10 had the right sign in 3, and was off by 0.45 eV (55%) on average. One reference was measured in supercritical CO₂, and one is our slope through two measured rates. No barrier of a metal precursor, or on a nitride, was checked. As a rough test of energies, one molecule's ligand exchanges in r²SCAN+rVV10 released this share of a whole cycle's measured heat, which includes the film's condensation: 72% for Al₂O₃. These checks, and any counts of repeated searches, are from calculations in our DFT code, another code. On our DFT code's structures for 81 cases, VASP's barriers and energies differed from that code's by a mean 0.016 eV in r²SCAN+rVV10 (1.4% of their mean size), by 0.009 eV or less in HSE06-D3(BJ) and RPBE (under 1%), and by 0.031 eV in rev-vdW-DF2 (3%). In the 38 quickest of 64 cases that were repeated whole, r²SCAN+rVV10's values differed by a median 0.013 eV (1%). But three of those searches ended with another path or site, and had values up to fourfold, or 1.5 eV, apart. RPBE has no dispersion term, so can put a state that dispersion binds, as it does a large adsorbed molecule, far too high. The methods' agreement is therefore also counted without it."], "members": [{"member": "Cl", "note": "Its own record lists a doubt. It lies at whichever site of one amorphous patch its own search chose, so a difference from another member can be that of their sites.", "r²SCAN+rVV10": -0.38, "HSE06-D3(BJ)": -0.45, "rev-vdW-DF2": -0.34, "RPBE": 0.32}, {"member": "I", "note": "Only a part of the step has a saddle."}, {"member": "NEt₂", "note": "Its own record lists a doubt. It lies at whichever site of one amorphous patch its own search chose, so a difference from another member can be that of their sites.", "r²SCAN+rVV10": -0.55, "HSE06-D3(BJ)": -0.51, "rev-vdW-DF2": -0.47, "RPBE": 0.97}, {"member": "NHtBu", "note": "Only a part of the step has a saddle."}], "agreement": {"margin": 0.03, "all methods but RPBE": {"on_each_member's_sign": {"agree": 2, "disagree": 0}, "on_each_pair's_order": {"agree": 1, "disagree": 0}}, "all methods": {"on_each_member's_sign": {"agree": 0, "disagree": 2}, "on_each_pair's_order": {"agree": 0, "disagree": 1}}, "HSE06-D3(BJ) against r²SCAN+rVV10": {"on_each_member's_sign": {"agree": 2, "disagree": 0}, "on_each_pair's_order": {"agree": 1, "disagree": 0}, "mean_difference": -0.015, "mean_absolute_difference_as_percent_of_the_mean_size": 11.8, "mean_absolute_difference_in_changes_between_members_as_percent_of_their_mean_size": 64.7}, "rev-vdW-DF2 against r²SCAN+rVV10": {"on_each_member's_sign": {"agree": 2, "disagree": 0}, "on_each_pair's_order": {"agree": 1, "disagree": 0}, "mean_difference": 0.06, "mean_absolute_difference_as_percent_of_the_mean_size": 12.9, "mean_absolute_difference_in_changes_between_members_as_percent_of_their_mean_size": 23.5}, "RPBE against r²SCAN+rVV10": {"on_each_member's_sign": {"agree": 0, "disagree": 2}, "on_each_pair's_order": {"agree": 0, "disagree": 1}, "mean_difference": 1.11, "mean_absolute_difference_as_percent_of_the_mean_size": 238.7, "mean_absolute_difference_in_changes_between_members_as_percent_of_their_mean_size": 482.4}}}, {"quantity": "the adsorption energy, in eV", "methods_and_checks": ["Plane-wave PAW DFT on slabs in VASP 6.6.1, with no zero-point terms. A learned potential proposed the structures, r²SCAN+rVV10 converged them, and any other method is a single point on those. This sort of step missed our check against measurements. Against 4 measured apparent activation energies, of silanes with silica's OH and of water with Al–CH₃, with zero-point terms added, r²SCAN+rVV10 was off by 0.27 eV on average (31% of their mean size), and too low in 2. On the same structures the error was 0.26 eV (30%) in HSE06-D3(BJ), 0.28 eV (33%) in rev-vdW-DF2, 0.48 eV (56%) in RPBE. Of 5 differences over 0.3 eV between those cases, r²SCAN+rVV10 had the right sign in 3, and was off by 0.45 eV (55%) on average. One reference was measured in supercritical CO₂, and one is our slope through two measured rates. No barrier of a metal precursor, or on a nitride, was checked. As a rough test of energies, one molecule's ligand exchanges in r²SCAN+rVV10 released this share of a whole cycle's measured heat, which includes the film's condensation: 72% for Al₂O₃. These checks, and any counts of repeated searches, are from calculations in our DFT code, another code. On our DFT code's structures for 81 cases, VASP's barriers and energies differed from that code's by a mean 0.016 eV in r²SCAN+rVV10 (1.4% of their mean size), by 0.009 eV or less in HSE06-D3(BJ) and RPBE (under 1%), and by 0.031 eV in rev-vdW-DF2 (3%). In the 38 quickest of 64 cases that were repeated whole, r²SCAN+rVV10's values differed by a median 0.013 eV (1%). But three of those searches ended with another path or site, and had values up to fourfold, or 1.5 eV, apart. RPBE has no dispersion term, so can put a state that dispersion binds, as it does a large adsorbed molecule, far too high. The methods' agreement is therefore also counted without it."], "members": [{"member": "Cl", "note": "Its own record lists a doubt. It lies at whichever site of one amorphous patch its own search chose, so a difference from another member can be that of their sites.", "r²SCAN+rVV10": -1.11, "HSE06-D3(BJ)": -1.13, "rev-vdW-DF2": -0.93, "RPBE": 0.27}, {"member": "I", "note": "Its own record lists a doubt. Its barrier is out of a deeper well, in which a bond has already changed. It lies at whichever site of one amorphous patch its own search chose, so a difference from another member can be that of their sites.", "r²SCAN+rVV10": -1.12, "HSE06-D3(BJ)": -1.34, "rev-vdW-DF2": -0.97, "RPBE": 0.19}, {"member": "NEt₂", "note": "Its own record lists a doubt. It lies at whichever site of one amorphous patch its own search chose, so a difference from another member can be that of their sites.", "r²SCAN+rVV10": -1.22, "HSE06-D3(BJ)": -1.17, "rev-vdW-DF2": -0.96, "RPBE": 1.1}, {"member": "NHtBu", "note": "Its own record lists a doubt. Its largest rise ends at a product far above its lowest. It lies at whichever site of one amorphous patch its own search chose, so a difference from another member can be that of their sites.", "r²SCAN+rVV10": -1.49, "HSE06-D3(BJ)": -1.53, "rev-vdW-DF2": -1.31, "RPBE": 0.45}], "agreement": {"margin": 0.03, "all methods but RPBE": {"on_each_member's_sign": {"agree": 4, "disagree": 0}, "on_each_pair's_order": {"agree": 3, "disagree": 1, "too_close_to_tell": 2}}, "all methods": {"on_each_member's_sign": {"agree": 0, "disagree": 4}, "on_each_pair's_order": {"agree": 1, "disagree": 4, "too_close_to_tell": 1}}, "HSE06-D3(BJ) against r²SCAN+rVV10": {"on_each_member's_sign": {"agree": 4, "disagree": 0}, "on_each_pair's_order": {"agree": 4, "disagree": 1, "too_close_to_tell": 1}, "mean_difference": -0.0575, "mean_absolute_difference_as_percent_of_the_mean_size": 6.7, "mean_absolute_difference_in_changes_between_members_as_percent_of_their_mean_size": 66.9}, "rev-vdW-DF2 against r²SCAN+rVV10": {"on_each_member's_sign": {"agree": 4, "disagree": 0}, "on_each_pair's_order": {"agree": 3, "disagree": 0, "too_close_to_tell": 3}, "mean_difference": 0.193, "mean_absolute_difference_as_percent_of_the_mean_size": 15.6, "mean_absolute_difference_in_changes_between_members_as_percent_of_their_mean_size": 26.6}, "RPBE against r²SCAN+rVV10": {"on_each_member's_sign": {"agree": 0, "disagree": 4}, "on_each_pair's_order": {"agree": 1, "disagree": 4, "too_close_to_tell": 1}, "mean_difference": 1.74, "mean_absolute_difference_as_percent_of_the_mean_size": 140.7, "mean_absolute_difference_in_changes_between_members_as_percent_of_their_mean_size": 289.5}}}, {"quantity": "the reaction energy, in eV", "methods_and_checks": ["Plane-wave PAW DFT on slabs in VASP 6.6.1, with no zero-point terms. A learned potential proposed the structures, r²SCAN+rVV10 converged them, and any other method is a single point on those. This sort of step missed our check against measurements. Against 4 measured apparent activation energies, of silanes with silica's OH and of water with Al–CH₃, with zero-point terms added, r²SCAN+rVV10 was off by 0.27 eV on average (31% of their mean size), and too low in 2. On the same structures the error was 0.26 eV (30%) in HSE06-D3(BJ), 0.28 eV (33%) in rev-vdW-DF2, 0.48 eV (56%) in RPBE. Of 5 differences over 0.3 eV between those cases, r²SCAN+rVV10 had the right sign in 3, and was off by 0.45 eV (55%) on average. One reference was measured in supercritical CO₂, and one is our slope through two measured rates. No barrier of a metal precursor, or on a nitride, was checked. As a rough test of energies, one molecule's ligand exchanges in r²SCAN+rVV10 released this share of a whole cycle's measured heat, which includes the film's condensation: 72% for Al₂O₃. These checks, and any counts of repeated searches, are from calculations in our DFT code, another code. On our DFT code's structures for 81 cases, VASP's barriers and energies differed from that code's by a mean 0.016 eV in r²SCAN+rVV10 (1.4% of their mean size), by 0.009 eV or less in HSE06-D3(BJ) and RPBE (under 1%), and by 0.031 eV in rev-vdW-DF2 (3%). In the 38 quickest of 64 cases that were repeated whole, r²SCAN+rVV10's values differed by a median 0.013 eV (1%). But three of those searches ended with another path or site, and had values up to fourfold, or 1.5 eV, apart. RPBE has no dispersion term, so can put a state that dispersion binds, as it does a large adsorbed molecule, far too high. The methods' agreement is therefore also counted without it."], "members": [{"member": "Cl", "note": "Its own record lists a doubt. In RPBE another of its products lies lower. It lies at whichever site of one amorphous patch its own search chose, so a difference from another member can be that of their sites.", "r²SCAN+rVV10": -0.66, "HSE06-D3(BJ)": -0.7, "rev-vdW-DF2": -0.58, "RPBE": -0.05}, {"member": "I", "note": "Its own record lists a doubt. Its barrier is out of a deeper well, in which a bond has already changed. It lies at whichever site of one amorphous patch its own search chose, so a difference from another member can be that of their sites.", "r²SCAN+rVV10": -0.72, "HSE06-D3(BJ)": -0.79, "rev-vdW-DF2": -0.69, "RPBE": -0.37}, {"member": "NEt₂", "note": "Its own record lists a doubt. It lies at whichever site of one amorphous patch its own search chose, so a difference from another member can be that of their sites.", "r²SCAN+rVV10": -1.32, "HSE06-D3(BJ)": -1.37, "rev-vdW-DF2": -1.17, "RPBE": -0.52}, {"member": "NHtBu", "note": "Its own record lists a doubt. Its largest rise ends at a product far above its lowest. It lies at whichever site of one amorphous patch its own search chose, so a difference from another member can be that of their sites.", "r²SCAN+rVV10": -1.32, "HSE06-D3(BJ)": -1.4, "rev-vdW-DF2": -1.23, "RPBE": -0.6}], "agreement": {"margin": 0.03, "all methods but RPBE": {"on_each_member's_sign": {"agree": 4, "disagree": 0}, "on_each_pair's_order": {"agree": 5, "disagree": 0, "too_close_to_tell": 1}}, "all methods": {"on_each_member's_sign": {"agree": 4, "disagree": 0}, "on_each_pair's_order": {"agree": 5, "disagree": 0, "too_close_to_tell": 1}}, "HSE06-D3(BJ) against r²SCAN+rVV10": {"on_each_member's_sign": {"agree": 4, "disagree": 0}, "on_each_pair's_order": {"agree": 5, "disagree": 0, "too_close_to_tell": 1}, "mean_difference": -0.06, "mean_absolute_difference_as_percent_of_the_mean_size": 6.0, "mean_absolute_difference_in_changes_between_members_as_percent_of_their_mean_size": 5.4}, "rev-vdW-DF2 against r²SCAN+rVV10": {"on_each_member's_sign": {"agree": 4, "disagree": 0}, "on_each_pair's_order": {"agree": 5, "disagree": 0, "too_close_to_tell": 1}, "mean_difference": 0.0875, "mean_absolute_difference_as_percent_of_the_mean_size": 8.7, "mean_absolute_difference_in_changes_between_members_as_percent_of_their_mean_size": 14.3}, "RPBE against r²SCAN+rVV10": {"on_each_member's_sign": {"agree": 4, "disagree": 0}, "on_each_pair's_order": {"agree": 5, "disagree": 0, "too_close_to_tell": 1}, "mean_difference": 0.62, "mean_absolute_difference_as_percent_of_the_mean_size": 61.7, "mean_absolute_difference_in_changes_between_members_as_percent_of_their_mean_size": 56.6}}}]}